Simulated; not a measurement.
{"material": "amorphous SiO₂/largely crystalline HfO₂ with an oxide layer of 50% Ge and 50% La", "family": "dipole layers between amorphous silica and largely crystalline hafnia", "design": {"dopant": "Ge", "codopant": "La", "share": 50}, "added_cations_1e14_per_cm2": {"Ge": 3.63, "La": 3.63}, "method": "Learned potentials made this structure. NEP89 quenched the two films, and PET-MAD relaxed them, and then, with every mass set to 25 u, melted the middle of the stack at 5000 K, held it at 3200 K for 4.5 ps, cooled it to 1400 K in 9 ps and then to 100 K, and relaxed it. r²SCAN at 500 eV (PAW, Γ point, dipole correction) then relaxed it for up to 12 steps, towards 0.12 eV/Å. Atoms tagged 0 stayed where the potentials put them, and those tagged 2 moved as one body. The undoped stacks' and crystalline oxides' values were calculated beforehand in the DFT code, with the same PAW files. A threshold shift is the vacuum step of a blank, which is the same stack with a layer of HfO₂, less this stack's.", "check_against_measurements": "This method missed its check: for six elements, differences between mean shifts were 0.32 V off, where 0.25 was allowed and predicting no change gives 0.44. That supports a large change's direction, and not its size. The other quantities are unchecked. No measured shift was compared for Ge.", "limits": "There is no silicon channel, gate metal or fixed charge, and the layer was put at the interface by hand. The potentials have no explicit long-range electrostatics. PET-MAD's energies favour large dipoles more than r²SCAN's do, so it probably exaggerates differences between layers. The slab's free faces can set its gap. The melt's height is fixed by an assumed volume for each oxide, which the added thickness mostly repeats.", "note": "This is one small glass. Its step scatters from glass to glass by 0.6 to 1.2 V, depending on the layer, so only the mean of many is a prediction. A state's shares are as the DFT code divides it among the atoms, and another division would give other shares.", "zero_of_the_shifts": "The blank only adds HfO₂ to HfO₂, which should shift nothing, yet its vacuum step lies 0.26 ± 0.05 V from that of the stack with no layer, for an unknown cause. So the zero of these shifts is unsure by about that much, and those from the blank were mostly more negative than the measured ones.", "threshold_shift_of_all_cells_V": {"mean": -0.325, "standard_error": 0.071, "cells": 128, "mean_from_the_stack_with_no_layer": -0.06}, "r2SCAN": {"vacuum_step_hafnia_less_silica_eV": -2.008, "slab_gap_eV": 3.69, "highest_filled_state_shares": {"O": 0.93, "Si": 0.03, "Hf": 0.0, "La": 0.05, "Ge": 0.0}, "lowest_empty_state_shares": {"O": 0.48, "Si": 0.01, "Hf": 0.37, "La": 0.05, "Ge": 0.1}, "threshold_shift_V": 0.483, "largest_force_left_eV_per_angstrom": 0.117, "dopants": {"Ge": {"effective_coordination_number": 4.21, "oxygen_bond_angstrom": 1.786, "share_of_its_oxygens_on_Si": 0.44, "share_of_its_oxygens_on_Hf": 0.38}, "La": {"effective_coordination_number": 5.71, "oxygen_bond_angstrom": 2.442, "share_of_its_oxygens_on_Si": 0.6, "share_of_its_oxygens_on_Hf": 0.45}}, "Si_O_Si_bridges": 38, "oxygens_on_one_Si": 20, "O_O_bonds": 0}, "structure_from_the_learned_potentials": {"cell_angstrom": [10.5, 10.5, 29.0], "elements": "O Si Si O O O Si O O O O Si O Si Si O Si Si O O O Si Si O O O O O O O O O Si O O O Si Si O O O Si O O O O Si O Si O Si O O O O Si O O Si Si O O Si Si O O Si O Si O O O Hf O O Hf O O Hf O O O Hf Hf Hf O O Hf O O Hf O O Hf O O O Hf O O O O O O Hf Hf O O O O O O O O O O O Hf Hf O O O O O O Hf Hf O O Hf O O Hf Hf Hf O O O O Hf O Hf Hf Hf O O O La La Ge Ge O O O Ge O O La O La O O O O Ge O", "tags": "1101111001111010111110111011011110010100000000110000011001111100100100001221221122211221221112221111111221112112122212211121221222112222211112211111111111111111111111", "positions_angstrom": [[2.052, 3.241, 9.503], [1.683, 7.981, 9.203], [0.545, 3.571, 8.671], [1.993, 1.471, 11.381], [10.279, 4.112, 9.947], [2.394, 0.737, 16.77], [5.075, 6.792, 13.019], [4.433, 6.752, 5.084], [5.133, 9.379, 5.58], [9.914, 10.335, 10.668], [4.868, 5.517, 9.319], [9.709, 6.938, 10.815], [10.023, 9.95, 14.75], [8.955, 9.348, 6.721], [4.514, 4.905, 15.157], [5.259, 4.156, 5.14], [2.966, 0.605, 15.238], [8.413, 10.197, 14.832], [4.569, 7.861, 14.157], [5.916, 1.65, 9.964], [10.323, 5.89, 11.853], [8.358, 6.497, 7.974], [3.91, 8.892, 11.1], [4.475, 7.423, 11.613], [7.451, 5.727, 16.946], [4.256, 7.725, 7.522], [8.77, 6.54, 9.543], [7.618, 8.93, 14.179], [6.817, 6.023, 7.898], [4.377, 5.42, 13.588], [10.043, 2.138, 12.661], [8.008, 1.01, 13.965], [4.992, 0.532, 9.274], [9.848, 2.943, 7.697], [9.446, 10.3, 7.935], [6.66, 6.607, 12.986], [4.066, 5.213, 5.518], [2.128, 1.648, 9.8], [5.896, 3.523, 7.551], [5.955, 1.586, 5.625], [10.474, 4.151, 5.408], [6.244, 3.152, 6.005], [1.408, 8.662, 7.758], [2.59, 8.597, 5.517], [10.284, 9.016, 5.795], [8.441, 7.936, 7.295], [7.291, 2.468, 10.27], [0.722, 1.293, 9.002], [6.064, 0.06, 6.239], [7.864, 3.404, 5.818], [1.165, 8.214, 6.225], [2.559, 4.74, 5.071], [1.379, 4.453, 7.574], [8.484, 1.675, 9.534], [3.448, 0.993, 9.154], [1.242, 4.994, 6.022], [0.971, 6.608, 6.054], [2.47, 6.566, 9.068], [8.513, 2.337, 13.144], [9.718, 0.625, 9.302], [5.044, 9.76, 10.346], [7.028, 3.998, 9.753], [9.262, 3.897, 6.482], [3.867, 6.323, 8.311], [2.677, 8.906, 10.072], [5.434, 0.229, 7.738], [4.122, 8.143, 5.924], [0.395, 7.793, 10.109], [6.134, 4.733, 8.612], [9.126, 5.378, 7.124], [7.634, 10.082, 6.082], [3.843, 5.244, 7.117], [2.112, 8.471, 19.944], [5.537, 7.76, 22.113], [5.536, 10.483, 21.919], [0.275, 6.027, 17.881], [9.037, 7.759, 22.111], [7.289, 5.273, 23.874], [5.291, 2.477, 16.374], [3.834, 4.297, 19.985], [9.039, 10.482, 21.92], [0.286, 2.832, 23.924], [9.037, 3.98, 23.501], [9.07, 3.222, 19.953], [8.921, 8.538, 19.978], [3.786, 5.274, 23.874], [9.035, 2.509, 22.111], [5.426, 2.952, 19.705], [3.786, 8.082, 23.926], [7.286, 2.832, 23.929], [7.824, 0.71, 18.196], [4.006, 9.475, 19.357], [3.185, 9.503, 12.465], [9.038, 9.229, 23.503], [0.287, 8.081, 23.926], [0.288, 0.024, 23.876], [5.13, 3.956, 17.921], [1.796, 3.719, 19.946], [2.546, 9.5, 15.129], [1.598, 7.66, 18.236], [7.263, 1.928, 20.17], [0.516, 7.05, 16.073], [7.4, 4.502, 19.462], [0.286, 5.274, 23.874], [2.038, 3.979, 23.5], [8.052, 4.124, 15.994], [2.156, 2.543, 18.43], [2.071, 5.063, 18.126], [7.287, 0.022, 23.876], [3.894, 1.712, 20.341], [9.192, 2.135, 18.353], [9.039, 5.233, 21.916], [1.5, 7.531, 13.498], [2.038, 10.482, 21.919], [5.538, 5.234, 21.918], [5.538, 2.508, 22.114], [7.032, 9.587, 19.435], [5.538, 3.98, 23.501], [7.286, 6.644, 22.4], [0.334, 2.332, 20.474], [5.988, 4.164, 15.278], [0.254, 7.792, 20.453], [2.038, 2.508, 22.111], [10.494, 4.708, 19.533], [3.787, 2.832, 23.927], [3.787, 1.393, 22.402], [3.151, 0.778, 18.703], [7.288, 8.081, 23.928], [2.036, 5.233, 21.918], [2.037, 9.229, 23.502], [1.093, 4.803, 14.291], [7.341, 7.141, 20.344], [0.286, 6.644, 22.4], [5.538, 9.23, 23.503], [0.286, 1.393, 22.401], [2.037, 7.76, 22.11], [3.787, 0.023, 23.877], [3.628, 3.562, 15.53], [9.975, 4.519, 16.718], [4.028, 5.615, 18.33], [9.151, 6.523, 14.292], [7.286, 1.394, 22.402], [3.786, 6.644, 22.4], [5.527, 8.372, 19.974], [1.552, 10.186, 19.094], [3.71, 7.059, 20.218], [4.538, 0.94, 15.297], [0.957, 3.898, 11.852], [1.38, 3.172, 16.085], [2.96, 8.415, 13.859], [8.121, 7.521, 13.296], [9.41, 9.931, 18.666], [8.849, 7.981, 11.786], [7.272, 2.398, 16.7], [7.385, 6.095, 18.65], [1.952, 1.483, 14.366], [8.524, 3.596, 14.156], [0.605, 0.01, 12.513], [9.012, 7.045, 18.539], [0.512, 9.448, 16.925], [8.04, 10.326, 16.408], [5.71, 6.898, 18.558], [5.251, 1.425, 18.181], [4.137, 5.961, 16.312], [0.414, 6.39, 14.424], [7.531, 2.552, 11.873]]}, "structure_after_r2SCAN": {"cell_angstrom": [10.5, 10.5, 29.0], "elements": "O Si Si O O O Si O O O O Si O Si Si O Si Si O O O Si Si O O O O O O O O O Si O O O Si Si O O O Si O O O O Si O Si O Si O O O O Si O O Si Si O O Si Si O O Si O Si O O O Hf O O Hf O O Hf O O O Hf Hf Hf O O Hf O O Hf O O Hf O O O Hf O O O O O O Hf Hf O O O O O O O O O O O Hf Hf O O O O O O Hf Hf O O Hf O O Hf Hf Hf O O O O Hf O Hf Hf Hf O O O La La Ge Ge O O O Ge O O La O La O O O O Ge O", "tags": "1101111001111010111110111011011110010100000000110000011001111100100100001221221122211221221112221111111221112112122212211121221222112222211112211111111111111111111111", "positions_angstrom": [[2.05, 3.287, 9.538], [1.68, 8.003, 9.201], [0.545, 3.571, 8.671], [1.951, 1.467, 11.338], [10.286, 4.167, 9.95], [2.415, 0.986, 16.547], [4.942, 6.86, 12.802], [4.433, 6.752, 5.084], [5.133, 9.379, 5.58], [9.926, 10.345, 10.598], [4.862, 5.503, 9.321], [9.692, 6.988, 10.825], [9.725, 10.096, 14.738], [8.955, 9.348, 6.721], [4.318, 5.038, 14.879], [5.259, 4.156, 5.14], [2.936, 0.784, 15.007], [8.103, 10.313, 14.72], [4.506, 7.911, 13.988], [5.847, 1.771, 9.882], [10.331, 6.018, 11.98], [8.358, 6.497, 7.974], [3.851, 9.028, 11.014], [4.359, 7.521, 11.427], [7.242, 6.015, 16.659], [4.256, 7.725, 7.522], [8.785, 6.542, 9.551], [7.397, 9.02, 14.01], [6.817, 6.023, 7.898], [4.163, 5.506, 13.299], [9.955, 2.119, 12.566], [7.803, 1.125, 13.826], [4.96, 0.613, 9.225], [9.848, 2.943, 7.697], [9.446, 10.3, 7.935], [6.524, 6.649, 12.778], [4.066, 5.213, 5.518], [2.116, 1.685, 9.771], [5.896, 3.523, 7.551], [5.955, 1.586, 5.625], [10.474, 4.151, 5.408], [6.244, 3.152, 6.005], [1.408, 8.662, 7.758], [2.59, 8.597, 5.517], [10.284, 9.016, 5.795], [8.441, 7.936, 7.295], [7.258, 2.508, 10.193], [0.682, 1.407, 8.981], [6.064, 0.06, 6.239], [7.864, 3.404, 5.818], [1.165, 8.214, 6.225], [2.559, 4.74, 5.071], [1.379, 4.453, 7.574], [8.44, 1.676, 9.49], [3.412, 1.056, 9.073], [1.242, 4.994, 6.022], [0.971, 6.608, 6.054], [2.488, 6.6, 9.092], [8.429, 2.392, 13.024], [9.699, 0.668, 9.262], [5.019, 9.873, 10.31], [7.092, 4.05, 9.708], [9.262, 3.897, 6.482], [3.867, 6.323, 8.311], [2.614, 9.036, 10.002], [5.434, 0.229, 7.738], [4.122, 8.143, 5.924], [0.408, 7.787, 10.126], [6.134, 4.733, 8.612], [9.126, 5.378, 7.124], [7.634, 10.082, 6.082], [3.843, 5.244, 7.117], [1.96, 8.739, 19.672], [5.365, 8.216, 21.867], [5.364, 10.939, 21.674], [0.108, 6.236, 17.558], [8.864, 8.215, 21.866], [7.116, 5.729, 23.628], [5.201, 2.668, 16.109], [3.678, 4.648, 19.702], [8.867, 10.939, 21.674], [0.114, 3.289, 23.678], [8.864, 4.436, 23.255], [8.915, 3.484, 19.655], [8.762, 8.788, 19.642], [3.613, 5.73, 23.629], [8.862, 2.965, 21.866], [5.282, 3.294, 19.428], [3.614, 8.538, 23.68], [7.114, 3.288, 23.684], [7.625, 0.941, 17.952], [3.854, 9.783, 19.125], [3.173, 9.634, 12.39], [8.866, 9.686, 23.257], [0.115, 8.538, 23.68], [0.115, 0.48, 23.631], [4.943, 4.214, 17.627], [1.64, 4.014, 19.68], [2.523, 9.658, 14.982], [1.495, 7.852, 17.99], [7.086, 2.27, 19.94], [0.405, 7.17, 15.746], [7.201, 4.78, 19.192], [0.113, 5.73, 23.629], [1.865, 4.436, 23.255], [7.893, 4.432, 15.685], [1.933, 2.78, 18.198], [1.892, 5.272, 17.836], [7.114, 0.478, 23.631], [3.707, 2.103, 20.09], [9.049, 2.312, 18.133], [8.866, 5.689, 21.671], [1.387, 7.758, 13.315], [1.865, 10.938, 21.674], [5.365, 5.69, 21.672], [5.365, 2.965, 21.868], [6.887, 9.891, 19.247], [5.365, 4.436, 23.255], [7.114, 7.101, 22.155], [0.174, 2.628, 20.218], [5.828, 4.384, 14.993], [0.088, 8.071, 20.169], [1.865, 2.964, 21.866], [10.326, 4.969, 19.265], [3.614, 3.289, 23.681], [3.614, 1.849, 22.157], [3.013, 1.069, 18.497], [7.115, 8.537, 23.682], [1.864, 5.689, 21.672], [1.865, 9.685, 23.256], [1.009, 4.914, 14.12], [7.165, 7.442, 20.069], [0.114, 7.1, 22.154], [5.365, 9.686, 23.257], [0.113, 1.85, 22.156], [1.864, 8.216, 21.864], [3.614, 0.48, 23.632], [3.488, 3.685, 15.29], [9.778, 4.699, 16.506], [3.842, 5.872, 18.0], [8.934, 6.57, 14.198], [7.114, 1.85, 22.157], [3.614, 7.101, 22.154], [5.359, 8.641, 19.698], [1.405, 10.432, 18.807], [3.569, 7.41, 20.012], [4.497, 1.135, 14.987], [0.952, 3.836, 11.833], [1.203, 3.314, 15.895], [2.908, 8.511, 13.741], [7.936, 7.596, 13.189], [9.224, 10.104, 18.255], [8.8, 8.044, 11.743], [7.167, 2.726, 16.481], [7.197, 6.361, 18.358], [1.824, 1.586, 14.173], [8.499, 3.7, 13.961], [0.532, 0.003, 12.476], [8.852, 7.259, 18.264], [0.505, 9.594, 16.649], [7.493, 10.532, 16.201], [5.516, 7.165, 18.285], [5.118, 1.699, 17.95], [3.912, 6.131, 15.992], [0.241, 6.482, 14.036], [7.443, 2.615, 11.78]]}, "run_times": ["melt and quench of 2 cells with the learned potential PET-MAD, 64 runs (166 atoms): 2,904 to 7,029 s each on 4 vCPUs (AMD EPYC, Intel Xeon).", "r²SCAN relaxation, 128 runs (166 atoms): 100 to 1,535 s each on 16 vCPUs (AMD EPYC, Intel Xeon).", "HSE06 single point, 4 runs (166 atoms): 404 to 807 s each on 16 vCPUs (AMD EPYC, Intel Xeon)."]}